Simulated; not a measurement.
{"formula": "Tl3VS4", "space_group": "I-43m", "property": "an insulator's quasiparticle gap, as photoemission measures it", "method": {"name": "G₀W₀, starting from the crystal as relaxed in r²SCAN+rVV10", "program": "dft", "settings": {"start": "r²SCAN"}, "as_run": ["G₀W₀ from r²SCAN, by the DFT code, on the structure that r²SCAN+rVV10 relaxed in the DFT code, with the screening's full dependence on frequency and without spin–orbit coupling or phonons."], "by_quantity": ["band gap, least direct gap: G₀W₀ from r²SCAN"], "in_general": "One step of many-body perturbation theory corrects a starting functional's band edges for screened exchange and correlation. Excitons, phonons and spin–orbit coupling, which usually lower absorption edges, are left out. Started from r²SCAN it averaged 0.1 eV above 24 simple solids' measured gaps, and started from HSE06 0.3, scattering by 0.2. Those tests extrapolated the basis, where this calculation takes the DFT code's correction for it, and their errors needn't hold where compact d or f levels form a band edge. The DFT code calculates the quasiparticle levels. Our own scripts extrapolate them in k-points, apply the DFT code's correction for the incomplete basis, interpolate the corrections onto the crystal's denser bands, and for heavy atoms may estimate spin–orbit coupling from its effect in r²SCAN."}, "notes": ["G₀W₀ from r²SCAN, by the DFT code, on the structure that r²SCAN+rVV10 relaxed in the DFT code, with the screening's full dependence on frequency and without spin–orbit coupling or phonons."], "caution": "Some of these results are doubtful; see the notes after them.", "structure": {"cell": {"a": 7.503}, "sites": [["Tl", "6b", 0, 0.5, 0.5], ["V", "2a", 0, 0, 0], ["S", "8c", 0.1657, 0.1657, 0.1657]], "relaxed_in": "r²SCAN+rVV10", "starting_structure": "a measured one from the Crystallography Open Database"}, "values": {"band_gap_by_G₀W₀_from_r²SCAN_in_eV": 2.76, "least_direct_gap_by_G₀W₀_from_r²SCAN_in_eV": 2.76, "excess_of_the_least_direct_gap_over_the_band_gap_by_G₀W₀_from_r²SCAN_in_eV": 0}, "notes_on_the_results": {"notes": ["Band gap by G₀W₀: 2.76 eV, direct, at N. Other k-points, in another valley or along a flat band, lie so near an edge in energy that whether the gap is direct is too close to tell. Taken at face value, the valence band is 0.02 eV lower at a point near k = (0.86, 0, 0) than at N. Here k is in the reciprocal axes of the conventional cell.", "In r²SCAN without rVV10, G₀W₀'s two edge states lie 2.12 eV apart. With bare exact exchange in place of r²SCAN's exchange and correlation they would lie 10.2 eV apart, so screening takes back 7.5 eV. The quasiparticles' weights Z are 0.74 at the top and 0.69 at the bottom.", "Convergence: 32 k-points, with the screening and the empty bands cut off at 100 eV, give an unconverged 3.17 eV between the final edge states. Extrapolating the mesh, from 16 and 32 points, changes that by +0.02 eV. The DFT code's own correction for the incomplete basis, taken from two further runs on that finer mesh, one without it and one with it and with the program's own choice of bands and screening cutoff, changes those states' separation by −0.43 eV. The numerical error is about ±0.25 eV, mostly from the basis. That error's share from the basis isn't measured for this crystal, but is taken as 40% of the correction, and at least 0.25 eV.", "The compact d levels of V converge very slowly with the basis in GW, so where they form a band edge, the gap rests on the DFT code's correction for that basis, and may be off by a few tenths of an eV. But its accuracy isn't established for V, where the error may be larger. Spin–orbit coupling narrows r²SCAN's gap by 0.02 eV, and with its effect on each edge G₀W₀ would give about 2.74 eV."], "on_the_method": {"caveats": ["The compact d levels of V converge very slowly with the basis in GW, so where they form a band edge, the gap rests on the DFT code's correction for that basis, and may be off by a few tenths of an eV. But its accuracy isn't established for V, where the error may be larger.", "The numerical error is about ±0.25 eV, mostly from the basis. That error's share from the basis isn't measured for this crystal, but is taken as 40% of the correction, and at least 0.25 eV."], "uncertainty_of_the_calculation": {"band gap": "0.25 eV"}}}, "run_times": {"this_calculation": ["G₀W₀@r²SCAN quasiparticle energies with their ground state, 2 runs (8 atoms, 518 bands, 100 eV screening cutoff): 19 s (16 k-points) and 29 s (32 k-points) on 4 vCPUs (AMD EPYC).", "G₀W₀@r²SCAN quasiparticle energies without the basis correction, with their ground state (8 atoms, 32 k-points, 518 bands, 100 eV screening cutoff): 24 s on 4 vCPUs (Intel Xeon).", "G₀W₀@r²SCAN quasiparticle energies with the basis correction, with their ground state (8 atoms, 32 k-points, 311 bands, 101 eV screening cutoff): 26 s on 4 vCPUs (Intel Xeon).", "r²SCAN+rVV10 single point with band energies (8 atoms, 4×4×4 k-mesh, bands at 3 k-points): 4 s on 4 vCPUs (AMD EPYC).", "r²SCAN single point, 2 runs (8 atoms): 3 s (4×4×4 k-mesh) and 6 s (6×6×6 k-mesh) on 4 vCPUs (AMD EPYC).", "r²SCAN single point with band energies, 2 runs (8 atoms, 4×4×4 k-mesh): 5 s (bands at 16 k-points) and 6 s (bands at 32 k-points) on 4 vCPUs (AMD EPYC).", "r²SCAN+SOC single point with band energies (8 atoms, 4×4×4 k-mesh, with a search for the band edges over many further k-points): 6 s on 16 vCPUs (AMD EPYC).", "Together these used 9.7 vCPU-minutes."]}}